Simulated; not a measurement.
{"formula": "MgPd3Sn3", "space_group": "R-3", "property": "plasma frequency and Fermi velocity", "method": {"name": "r²SCAN", "program": "The DFT code and BoltzTraP2 26.3.1", "known_error": "In our tests on 28 metals, its plasma frequencies missed the measured ones by 13% in the median and were mostly too high, most of all in the magnets Fe and FeSn, at 1.7 and 2.6 times the measured."}, "notes": ["BoltzTraP2 interpolated the bands from 2940 irreducible k-points. The sums over the Fermi surface are at 300 K, without spin–orbit coupling. The plasma frequency is Drude's, unscreened. All electrons are taken to have one mean free path λ, which isn't calculated. Correlations that make electrons heavier are left out."], "values": {"plasma_frequency_eV": 4.79, "rms_fermi_velocity_1e5_m_per_s": 8.3, "resistivity_times_mean_free_path_1e-16_ohm_m2": 18.6, "lowest_plasma_frequency_eV": 4.44, "highest_plasma_frequency_eV": 5.43, "resistivity_times_mean_free_path_along_best_axis_1e-16_ohm_m2": 14.3, "resistivity_times_mean_free_path_along_worst_axis_1e-16_ohm_m2": 21.9}, "structure": {"cell": {"a": 7.878, "c": 16.112}, "sites": [["Mg", "6c", 0, 0, 0.1676], ["Pd", "18f", 0.0017, 0.3427, 0.4458], ["Sn", "18f", 0.0048, 0.3195, 0.6119]], "relaxed_in": "r²SCAN", "starting_structure": "a calculated one from the Alexandria database"}, "ground_state": {"method": "r²SCAN", "program": "dft", "energy_above_hull_meV_per_atom": 45, "magnetic_order": "none"}, "notes_on_the_results": {"notes": ["The plasma frequency is 4.44 eV in the ab plane and 5.43 along c, with a root mean square of 4.79. On their own k-mesh, these sums have 0.26 states per eV and atom at the Fermi level.", "The resistivity times λ is 21.9 × 10⁻¹⁶ Ω m² in the ab plane and 14.3 along c, with a harmonic mean of 18.6."]}, "run_times": {"this_property": ["r²SCAN single point with band energies, 12 runs (14 atoms, 162 k-points): from 6 s (bands at 56 k-points) to 2.3 min (bands at 525 k-points) on 16 vCPUs, summing to 15 min.", "BoltzTraP2, band interpolation and Boltzmann transport, 5 runs (14 atoms, 5 bands): from 8 s (56 irreducible k-points) to 65 s (2,940 irreducible k-points) on 4 vCPUs (AMD EPYC), summing to 1.7 min.", "Together these used 4.1 vCPU-hours."]}}